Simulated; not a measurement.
{"material": "amorphous Hf₀.₇Zr₀.₃O₁.₄₅N₀.₃₆ on GaN", "family": "amorphous insulators on GaN and silicon carbide", "design": {"channel": "GaN", "host": "Hf", "guest": "Zr", "share": 0.3, "nitrogen": 0.2}, "what": "one cell of amorphous Hf₀.₇Zr₀.₃O₁.₄₅N₀.₃₆", "formula": "Hf26Zr11N14O53", "method": "Quenched from the melt with the learned potential PET-MAD, which also gave the vibrations, and relaxed with its cell in r²SCAN (our DFT code). The gap with vibrations is from one snapshot, so its difference from the gap at rest is noisy. A gap is at Γ. It passes over one filled level for every 20 anions, and up to as many empty ones that are spread over fewer than ten atoms. The optical permittivity is from r²SCAN in VASP.", "check_against_measurements": {"summary": "Barriers for holes were compared with 18 photoemission values from three groups, mostly of simple oxides on GaN. A change of insulator within one group's values was 0.63 eV off, against 1.03 eV for predicting no change, but among the metal oxides alone it was hardly better than predicting no change. Barriers for electrons failed the same check (1.6 eV off, no better than no change), and oxynitrides, the interface's own dipole and the other properties are unchecked.", "properties": {"barrier for holes": {"bar": "missed, with an error in a change of 0.63 eV, where 0.5 was allowed and predicting no change gives 1.03", "least_change_taken_as_resolved": "0.65 eV"}}, "failed": {"barrier for electrons": "an error in a change of 1.63 eV, against a bar of 0.50 and 1.60 for predicting no change"}}, "known_limit": "Against 12 measured cases on GaN and SiC, ten of this method's conduction edges were within about 0.8 eV, as often high as low. MgO's was about 3 eV too low, and that of an oxide of Al and Ti 1.5 eV too high. So a change in the barrier for electrons between insulators was no better than predicting none.", "caveats": ["By our own rule, a cell is partly crystallised if its cations' strongest Bragg peak is over half a perfect crystal's. Glassy ones have 0.15 to 0.4 of it, and some lie between.", "The hybrid's gaps of these glasses can miss those of real films by about 2 eV either way. Silica's is 9.9 eV against a measured 8.9 (Afanas'ev and Stesmans, 2000), and MgO's barriers on GaN are 2.3 eV for holes and 0.1 for electrons, against a measured 1.2 and 2.8 (Supardan and colleagues, 2019)."], "quench_ps": 14.1, "partly_crystallised": true, "density_g_cm3": 8.414, "optical_permittivity_zz": 5.026, "gap_ev": {"r2scan": 3.434, "hse06": 4.292, "dielectric_dependent_pbe0": 4.628, "dielectric_dependent_pbe0_with_vibrations": 4.393}, "cations": {"Hf": {"anions_around": 6.5, "median_bond_angstrom": 2.127}, "Zr": {"anions_around": 6.455, "median_bond_angstrom": 2.162}}, "largest_force_left_ev_angstrom": 0.046, "structure_from_learned_potential": {"lattice_angstrom": [[10.975, 0.0, 0.0], [0.0, 10.975, 0.0], [0.0, 0.0, 10.975]], "sites_fractional": [["O", 0.8638, 0.3717, 0.5397], ["O", 0.8575, 0.23, 0.7046], ["O", 0.5443, 0.7447, 0.2448], ["O", 0.2936, 0.8529, 0.5874], ["N", 0.734, 0.7599, 0.7984], ["O", 0.7023, 0.5398, 0.5211], ["Zr", 0.4299, 0.2525, 0.1633], ["Zr", 0.3991, 0.6426, 0.3477], ["Hf", 0.3538, 0.7129, 0.7986], ["O", 0.1179, 0.4582, 0.914], ["Hf", 0.7434, 0.3727, 0.6844], ["O", 0.2902, 0.32, 0.2752], ["N", 0.0838, 0.2887, 0.0852], ["Zr", 0.2248, 0.287, 0.8814], ["Zr", 0.1991, 0.9861, 0.6906], ["O", 0.5814, 0.1083, 0.1342], ["Hf", 0.1477, 0.7628, 0.4522], ["O", 0.1407, 0.5169, 0.1837], ["O", 0.9774, 0.7615, 0.1181], ["O", 0.8933, 0.4448, 0.8089], ["Hf", 0.5854, 0.3703, 0.4221], ["Hf", 0.6109, 0.6644, 0.6521], ["Hf", 0.4284, 0.9572, 0.5188], ["O", 0.9065, 0.0115, 0.1146], ["N", 0.8859, 0.0322, 0.3987], ["N", 0.6669, 0.523, 0.7789], ["Hf", 0.787, 0.6018, 0.9013], ["O", 0.3922, 0.377, 0.5093], ["O", 0.4127, 0.9064, 0.1413], ["N", 0.746, 0.8528, 0.2996], ["Hf", 0.8868, 0.8008, 0.7011], ["O", 0.0948, 0.9021, 0.3278], ["O", 0.3867, 0.3187, 0.7796], ["O", 0.1624, 0.3609, 0.7156], ["Zr", 0.6098, 0.9023, 0.858], ["N", 0.5013, 0.0692, 0.8781], ["Hf", 0.5008, 0.4545, 0.8405], ["N", 0.1664, 0.9451, 0.0603], ["O", 0.9259, 0.6376, 0.6301], ["Hf", 0.29, 0.4862, 0.6097], ["N", 0.8768, 0.5116, 0.0593], ["O", 0.5848, 0.0266, 0.6157], ["O", 0.2897, 0.7931, 0.3291], ["Zr", 0.076, 0.8125, 0.9637], ["Hf", 0.5018, 0.1659, 0.7125], ["Hf", 0.1087, 0.3237, 0.2642], ["Hf", 0.0475, 0.5447, 0.7499], ["O", 0.8275, 0.9689, 0.6496], ["O", 0.3286, 0.3602, 0.0168], ["O", 0.6507, 0.592, 0.0364], ["Zr", 0.0578, 0.0527, 0.4414], ["O", 0.5646, 0.3422, 0.0629], ["Hf", 0.2581, 0.9583, 0.2363], ["Hf", 0.9529, 0.3605, 0.9773], ["N", 0.3175, 0.0416, 0.3881], ["N", 0.3466, 0.1029, 0.6204], ["O", 0.6369, 0.8543, 0.0381], ["O", 0.0681, 0.8876, 0.5684], ["O", 0.7911, 0.5769, 0.2853], ["O", 0.2449, 0.8758, 0.8301], ["O", 0.5434, 0.5217, 0.3268], ["O", 0.0553, 0.1076, 0.6458], ["Hf", 0.5034, 0.7034, 0.0625], ["Hf", 0.9756, 0.5941, 0.2077], ["O", 0.2328, 0.107, 0.8604], ["O", 0.3715, 0.6117, 0.1645], ["O", 0.3247, 0.1194, 0.1043], ["Zr", 0.0237, 0.2944, 0.5992], ["O", 0.626, 0.2852, 0.8223], ["Hf", 0.342, 0.9869, 0.9662], ["Zr", 0.7187, 0.4364, 0.1488], ["O", 0.516, 0.7177, 0.4796], ["O", 0.7107, 0.3397, 0.2994], ["O", 0.4881, 0.2371, 0.3428], ["O", 0.2016, 0.6872, 0.9607], ["O", 0.4416, 0.8249, 0.9312], ["O", 0.6097, 0.2884, 0.5901], ["Zr", 0.0572, 0.1006, 0.072], ["O", 0.9734, 0.4335, 0.3232], ["N", 0.4155, 0.5884, 0.932], ["Hf", 0.3157, 0.2178, 0.4422], ["O", 0.2627, 0.6024, 0.4683], ["Hf", 0.6737, 0.6912, 0.3712], ["O", 0.9623, 0.682, 0.853], ["O", 0.7494, 0.0469, 0.8868], ["O", 0.506, 0.8056, 0.7191], ["O", 0.7935, 0.2835, 0.0393], ["O", 0.7404, 0.7785, 0.5385], ["Hf", 0.9052, 0.5384, 0.4669], ["Hf", 0.9011, 0.0766, 0.7829], ["Zr", 0.7332, 0.9614, 0.4813], ["Hf", 0.2565, 0.5325, 0.0419], ["O", 0.068, 0.4815, 0.5662], ["Hf", 0.6508, 0.1795, 0.9774], ["O", 0.5652, 0.975, 0.3874], ["O", 0.9977, 0.9156, 0.8188], ["N", 0.9981, 0.6835, 0.3762], ["O", 0.1056, 0.1184, 0.2538], ["O", 0.2038, 0.6297, 0.7164], ["Hf", 0.9165, 0.8952, 0.2514], ["O", 0.0004, 0.1834, 0.899], ["Hf", 0.5915, 0.9352, 0.2057], ["N", 0.124, 0.2434, 0.4528], ["N", 0.4404, 0.5644, 0.6894]]}, "structure_after_r2scan": {"lattice_angstrom": [[10.942, -0.156, 0.109], [-0.156, 11.067, 0.138], [0.109, 0.138, 10.905]], "sites_fractional": [["O", 0.863, 0.3705, 0.5407], ["O", 0.8545, 0.2304, 0.7101], ["O", 0.5435, 0.7466, 0.2463], ["O", 0.2892, 0.865, 0.5882], ["N", 0.7348, 0.7566, 0.8001], ["O", 0.7014, 0.533, 0.5231], ["Zr", 0.4295, 0.2485, 0.1657], ["Zr", 0.3991, 0.6392, 0.3473], ["Hf", 0.3556, 0.7106, 0.801], ["O", 0.1199, 0.4596, 0.9075], ["Hf", 0.7417, 0.3734, 0.6876], ["O", 0.2885, 0.3227, 0.2675], ["N", 0.0929, 0.2897, 0.0766], ["Zr", 0.2191, 0.2844, 0.8809], ["Zr", 0.1914, 0.9856, 0.6961], ["O", 0.5794, 0.1079, 0.136], ["Hf", 0.1481, 0.7623, 0.458], ["O", 0.1401, 0.5146, 0.1827], ["O", 0.9773, 0.7591, 0.1168], ["O", 0.8925, 0.4441, 0.8105], ["Hf", 0.5858, 0.3782, 0.4234], ["Hf", 0.6105, 0.6593, 0.6551], ["Hf", 0.4203, 0.9721, 0.5111], ["O", 0.9121, 0.0055, 0.1131], ["N", 0.8864, 0.0249, 0.4009], ["N", 0.6645, 0.5191, 0.7846], ["Hf", 0.7835, 0.6022, 0.9015], ["O", 0.3916, 0.3945, 0.4974], ["O", 0.4167, 0.9072, 0.1391], ["N", 0.7478, 0.8523, 0.2985], ["Hf", 0.8921, 0.8028, 0.6977], ["O", 0.0998, 0.9038, 0.3343], ["O", 0.3859, 0.3143, 0.7747], ["O", 0.1658, 0.357, 0.7112], ["Zr", 0.614, 0.9009, 0.8527], ["N", 0.5033, 0.0654, 0.875], ["Hf", 0.494, 0.4471, 0.8504], ["N", 0.168, 0.9404, 0.0659], ["O", 0.9228, 0.6393, 0.6286], ["Hf", 0.2898, 0.4879, 0.6125], ["N", 0.8781, 0.5075, 0.0619], ["O", 0.5786, 0.0329, 0.6097], ["O", 0.3002, 0.7985, 0.3395], ["Zr", 0.0813, 0.8118, 0.9625], ["Hf", 0.4993, 0.1681, 0.7105], ["Hf", 0.1063, 0.3241, 0.2605], ["Hf", 0.0452, 0.5497, 0.7496], ["O", 0.8181, 0.9668, 0.657], ["O", 0.3368, 0.3635, 0.0025], ["O", 0.6528, 0.5953, 0.0422], ["Zr", 0.0569, 0.0543, 0.4407], ["O", 0.5646, 0.3426, 0.0637], ["Hf", 0.2646, 0.9551, 0.2365], ["Hf", 0.9524, 0.3604, 0.978], ["N", 0.3134, 0.0567, 0.3791], ["N", 0.3419, 0.1116, 0.6148], ["O", 0.6387, 0.8543, 0.0353], ["O", 0.0605, 0.8794, 0.5777], ["O", 0.7974, 0.5777, 0.2894], ["O", 0.2464, 0.8753, 0.8329], ["O", 0.5525, 0.5228, 0.3118], ["O", 0.0505, 0.1059, 0.6427], ["Hf", 0.5049, 0.7029, 0.063], ["Hf", 0.9781, 0.5922, 0.2064], ["O", 0.2307, 0.1047, 0.8625], ["O", 0.3659, 0.6139, 0.1658], ["O", 0.323, 0.1175, 0.1022], ["Zr", 0.0217, 0.2965, 0.5993], ["O", 0.6237, 0.2834, 0.8243], ["Hf", 0.3462, 0.9847, 0.9648], ["Zr", 0.7155, 0.437, 0.1528], ["O", 0.5189, 0.6931, 0.4808], ["O", 0.7138, 0.3395, 0.3044], ["O", 0.4869, 0.2444, 0.3451], ["O", 0.2016, 0.6833, 0.9611], ["O", 0.4431, 0.8246, 0.9307], ["O", 0.6052, 0.2933, 0.5922], ["Zr", 0.0642, 0.0992, 0.0708], ["O", 0.9756, 0.4338, 0.3267], ["N", 0.4186, 0.5905, 0.9351], ["Hf", 0.313, 0.2273, 0.4452], ["O", 0.2592, 0.6062, 0.4706], ["Hf", 0.6747, 0.6879, 0.3679], ["O", 0.9645, 0.6856, 0.8497], ["O", 0.75, 0.0472, 0.8924], ["O", 0.5093, 0.8008, 0.7168], ["O", 0.7932, 0.2799, 0.0422], ["O", 0.7386, 0.7757, 0.5375], ["Hf", 0.9039, 0.5388, 0.4672], ["Hf", 0.9007, 0.0768, 0.7841], ["Zr", 0.7285, 0.9573, 0.4825], ["Hf", 0.2573, 0.5283, 0.0395], ["O", 0.0644, 0.4839, 0.5706], ["Hf", 0.6527, 0.1781, 0.9773], ["O", 0.5626, 0.9684, 0.3837], ["O", 0.0036, 0.9205, 0.8184], ["N", 0.0023, 0.685, 0.3735], ["O", 0.0917, 0.1249, 0.2533], ["O", 0.2051, 0.6344, 0.7119], ["Hf", 0.9227, 0.8891, 0.2522], ["O", 0.0033, 0.185, 0.8967], ["Hf", 0.5971, 0.9327, 0.2022], ["N", 0.1225, 0.2462, 0.4513], ["N", 0.4374, 0.5602, 0.6984]]}, "run_times": ["r²SCAN and HSE06 on the channel's crystal in our DFT code (4 atoms): 11 s on 16 vCPUs (Intel Xeon).", "melt, quench and vibrations of the glass with PET-MAD, 6 runs (104 atoms): 1,671 to 1,793 s each on 4 vCPUs (AMD EPYC).", "r²SCAN relaxation of the glass in our DFT code, 6 runs (104 atoms): 135 to 798 s each on 16 vCPUs (AMD EPYC, Intel Xeon).", "levels of the glass in our DFT code, once with HSE06 and twice with dielectric-dependent PBE0, 6 runs (104 atoms): 417 to 1,026 s each on 16 vCPUs (AMD EPYC, Intel Xeon).", "melt and quench of the insulator on the channel with PET-MAD, 10 runs (289 atoms): 794 to 3,330 s each on 16 vCPUs (AMD EPYC, Intel Xeon).", "r²SCAN relaxation of the stack in our DFT code, 10 runs (379 atoms): 607 to 1,836 s each on 16 vCPUs (AMD EPYC, Intel Xeon)."]}